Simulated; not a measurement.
{"formula": "V3WCr2", "space_group": "P4/mmm", "property": "magnetic moments under pressure", "method": {"name": "r²SCAN, from cells of slightly less and more volume with the shape and atoms relaxed, at 0 K", "program": "dft", "known_error": "In our tests of r²SCAN on three strongly magnetic metals, the net moment's fall with pressure was within 12% of the measured one in two of them, but three times too small in YFe₂, and in 29 crystals whose d ln m/d ln V was 1 or more, another meta-GGA found no magnetic order in half, and typically differed by a factor of two in the rest."}, "notes": ["r²SCAN can give V, Cr or Mn moments that are too large, or that the real metal lacks, and may then make it far too soft. In one test, on ten metals in which a third or more of the atoms were of those elements and had at least 1 μB, three bulk moduli were 24 to 43% below the measured ones, and the rest within 18%.", "The values leave out spin–orbit coupling.", "The remaining notes are on the crystal's structure and ground state.", "r²SCAN puts the magnetic metals Cr, Fe and Co too low in energy beside many of their compounds, so one that has been made can seem unstable, most of all where that element is among its competing phases.", "r²SCAN can give a metal moments that are too large, or that the real one lacks, and can choose the wrong order."], "structure": {"cell": {"a": 2.988, "c": 8.959}, "sites": [["V", "1a", 0, 0, 0], ["V", "2g", 0, 0, 0.3239], ["W", "1d", 0.5, 0.5, 0.5], ["Cr", "2h", 0.5, 0.5, 0.163]], "relaxed_in": "r²SCAN", "starting_structure": "a calculated one from the Alexandria database"}, "values": {"log_moment_slope_with_log_volume": 5.1, "hydrostatic_bulk_modulus_GPa": 160}, "ground_state": {"method": "r²SCAN", "program": "dft", "energy_above_hull_meV_per_atom": 42, "magnetic_order": "antiferromagnetic"}, "notes_on_the_results": {"notes": ["With 2% less and more volume (steps of 0.02 in ln V), and the shape and atoms relaxed, in the same magnetic order, the pressure changes by +3.37 and −3.02 GPa, which is a bulk modulus of 160 GPa. Each 1% of volume changes a by 0.34% and c by 0.32%.", "The integral of the spin density's size, which is 1.07 μB per atom, changes by −10.44% when squeezed and by +9.96% when stretched, so d ln m/d ln V is 5.10."]}, "run_times": {"this_property": ["r²SCAN relaxation in a fixed cell, 7 runs (12 atoms, 576 k-points, spin-polarised): from 17 s (1 step) to 75 s (3 steps) on 16 vCPUs, summing to 4.4 min."]}}